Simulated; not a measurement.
{"material": "amorphous Si₁₈S₅₁Se₃₁", "family": "infrared chalcogenide glasses", "design": {"base": "S", "second": "Si", "second_percent": 18, "third": "Se", "third_percent": 31, "fourth": null, "fourth_percent": 0}, "nominal_atomic_percent": {"S": 51.0, "Se": 31.0, "Si": 18.0}, "method": "One cell of this glass, which learned potentials quenched from the melt and DFT then relaxed. One cell's values scatter about the glass's. The melts were cooled under a load, which was chosen to bring six trial glasses near their measured densities. So fast a quench leaves more disorder than a real glass has, and the composition may really crystallise or unmix. VASP then calculated the cells in r²SCAN+rVV10 at one k-point, without spin. A cell counts as relaxed if no force is over 0.15 eV/Å. A learned potential proposes how the ions follow a strain or a field, and directions in which it slides are pinned. That can leave one cell's modulus a fifth too high. The moduli are Voigt's averages, an upper bound. Neighbours are counted within 0.4 Å of the sum of their covalent radii but not across four-membered rings, and their means are over the atoms. The mean bond length averages each kind of bond's median. The formation energy is from the elements' crystals and molecules, whose runs had their own cutoff and k-meshes, with no correction. The electrons' responses are plain r²SCAN's. The spectrum is of independent electrons on a finer mesh, with the empty bands raised by HSE06's shift. Tauc's line is fitted where α is 100,000 to 400,000 per cm. The index is at 1550 nm, from that spectrum alone. The index leaves out the defects' absorption, below the Tauc gap or under 0.25 eV in r²SCAN. A nearly gapless cell's index can be a fifth from the others'.", "check_against_measurements": {"summary": "Against measurements on chalcogenide films and glasses, this method's mean error, and its root-mean-square error in a change, were: density 3% low and 4% (32 cases, and 1 with no value); Young's modulus 14% low and 20% (32 cases); index 7% high and 11% (18 cases); dielectric constant κ 4% high and 24% (8 cases, and 2 with no value); Tauc gap 22% low and 29% (27 cases). Over amorphous materials of all sorts, they were 1% high and 2% for 50 bond lengths, and 1% high and 13% for 53 coordination numbers. Between like materials the Tauc gap did no better than predicting no change. There were too few cases to judge dielectric constant κ. No formation energy or thermal conductivity was compared.", "properties": {"density": {"bar": "met", "least_change_taken_as_resolved": "10%"}, "Young's modulus": {"bar": "missed, with an error in a change of 20%, against a bar of 13% and 44% for predicting no change", "least_change_taken_as_resolved": "22%"}, "refractive index": {"bar": "missed, with an error in a change of 11%, against a bar of 3.5% and 22% for predicting no change", "least_change_taken_as_resolved": "13%"}, "mean bond length": {"bar": "missed, with an error in a change of 2.7% among films, against a bar of 2% and 22% for predicting no change", "least_change_taken_as_resolved": "4%"}, "mean coordination number": {"bar": "missed, with an error in a change of 13% (15% among films), against a bar of 10% and 69% for predicting no change", "least_change_taken_as_resolved": "17%"}}, "failed": {"Tauc gap, between like materials": "an error in a change of 29%, against a bar of 9% and 24% for predicting no change"}}, "atoms_in_the_cell": {"S": 51, "Se": 31, "Si": 18}, "density_g_per_cm3": 2.594, "youngs_modulus_gpa": 8.565, "mean_coordination": 2.36, "mean_bond_length_angstrom": 2.188, "formation_energy_ev_per_atom": -0.259, "static_dielectric_constant": 4.931, "refractive_index": 2.022, "bulk_modulus_gpa": 8.442, "shear_modulus_gpa": 3.218, "electronic_dielectric_constant": 4.187, "hse06_gap_between_levels_at_gamma_ev": 2.511, "failures": [], "structure_from_the_learned_potential": {"cubic_cell_side_angstrom": 14.127, "positions_angstrom": {"S": [[12.653, 1.07, 1.624], [1.608, 9.21, 7.972], [3.152, 13.878, 6.313], [12.556, 9.445, 1.841], [7.052, 10.653, 4.713], [3.152, 10.709, 4.777], [6.383, 2.856, 1.536], [9.007, 11.29, 4.949], [11.662, 13.973, 11.448], [9.589, 2.62, 1.764], [12.784, 1.501, 5.624], [12.804, 12.596, 3.746], [12.068, 6.635, 4.269], [4.933, 3.394, 7.155], [7.502, 7.491, 3.422], [4.415, 4.175, 10.749], [2.776, 12.726, 11.701], [4.282, 7.114, 2.762], [8.9, 1.365, 9.64], [1.809, 2.636, 5.254], [2.65, 12.628, 1.794], [9.479, 12.379, 9.038], [10.87, 10.609, 11.683], [13.181, 2.648, 10.243], [1.413, 5.972, 1.342], [7.884, 0.026, 3.399], [11.798, 6.028, 0.9], [3.216, 2.931, 3.765], [12.603, 10.154, 6.678], [13.741, 11.541, 9.564], [5.538, 0.822, 12.439], [8.781, 6.026, 6.349], [9.973, 0.473, 6.306], [4.293, 5.811, 13.533], [10.339, 5.62, 11.284], [4.241, 6.39, 7.922], [7.767, 2.905, 4.862], [9.807, 11.318, 3.084], [0.289, 1.947, 2.271], [11.96, 3.835, 9.147], [8.209, 5.6, 0.202], [12.922, 7.923, 12.924], [1.851, 3.787, 8.842], [7.165, 5.926, 10.93], [8.932, 8.073, 8.876], [0.076, 10.733, 11.427], [3.648, 9.823, 10.506], [6.096, 12.228, 10.268], [1.284, 6.811, 3.28], [11.974, 3.403, 5.67], [12.678, 8.25, 9.585]], "Se": [[0.898, 7.702, 6.474], [2.282, 13.836, 8.306], [14.008, 5.481, 4.298], [1.847, 6.988, 10.899], [4.365, 5.23, 5.983], [12.989, 13.025, 1.584], [9.289, 9.117, 12.06], [3.023, 8.902, 13.959], [6.092, 8.195, 1.948], [0.588, 13.228, 4.725], [9.022, 4.564, 8.011], [6.877, 8.557, 5.294], [4.441, 1.085, 3.662], [10.808, 5.595, 2.829], [10.873, 9.32, 3.267], [2.006, 1.845, 12.24], [13.983, 9.314, 5.119], [3.787, 10.945, 2.668], [4.12, 0.902, 9.255], [12.841, 0.542, 9.694], [1.003, 5.144, 12.083], [9.456, 8.978, 0.286], [5.24, 8.293, 10.922], [10.139, 7.589, 7.06], [5.61, 11.427, 13.48], [4.079, 0.136, 1.534], [6.744, 0.048, 7.008], [8.743, 13.277, 12.69], [12.991, 4.495, 7.293], [4.373, 12.019, 6.038], [8.397, 2.801, 12.479]], "Si": [[7.855, 2.106, 2.889], [3.275, 6.913, 0.918], [0.343, 1.373, 4.339], [8.93, 6.112, 9.734], [3.624, 7.438, 12.304], [6.559, 13.062, 12.174], [4.497, 11.479, 11.488], [3.874, 4.428, 8.704], [13.732, 9.732, 8.447], [12.566, 9.362, 11.41], [9.7, 13.785, 10.663], [8.558, 5.054, 12.301], [8.095, 0.843, 5.367], [11.586, 8.124, 0.457], [2.326, 3.686, 10.93], [8.794, 14.12, 8.005], [8.13, 3.483, 0.476], [3.668, 0.513, 11.431]]}}, "structure_relaxed_by_dft": {"cubic_cell_side_angstrom": 14.321, "positions_angstrom": {"S": [[12.641, 0.942, 2.064], [1.563, 9.353, 8.058], [3.243, 13.976, 6.284], [12.602, 9.507, 2.01], [7.27, 10.777, 5.095], [3.191, 10.71, 4.98], [6.461, 2.945, 1.495], [9.221, 11.453, 5.149], [11.646, 0.007, 11.437], [9.673, 2.828, 1.789], [13.039, 1.49, 5.982], [12.874, 12.678, 4.149], [12.475, 6.664, 4.25], [5.065, 3.473, 7.296], [7.717, 7.677, 3.559], [4.484, 4.256, 10.83], [2.783, 12.941, 11.686], [4.531, 7.034, 2.812], [8.797, 1.461, 9.688], [1.935, 2.455, 5.38], [2.636, 12.55, 2.01], [9.505, 12.71, 9.02], [11.006, 10.825, 11.719], [13.404, 2.705, 10.221], [1.639, 5.93, 1.476], [8.05, 0.155, 3.383], [11.988, 6.214, 0.824], [3.175, 2.757, 3.752], [12.72, 10.414, 6.888], [13.978, 11.779, 9.723], [5.569, 0.847, 12.405], [9.167, 6.002, 6.407], [9.987, 0.7, 6.36], [4.408, 5.853, 13.708], [10.422, 5.638, 11.366], [4.321, 6.487, 8.036], [7.722, 3.017, 4.846], [9.861, 11.393, 3.234], [0.14, 1.815, 2.561], [12.2, 4.016, 9.23], [8.316, 5.723, 0.118], [13.162, 8.24, 13.13], [1.903, 3.898, 8.936], [7.255, 6.05, 11.042], [9.127, 8.099, 8.914], [0.081, 10.991, 11.609], [3.619, 9.919, 10.727], [6.068, 12.362, 10.292], [1.504, 6.651, 3.464], [12.225, 3.379, 5.797], [12.891, 8.468, 9.775]], "Se": [[0.753, 7.938, 6.533], [2.28, 14.154, 8.237], [14.29, 5.354, 4.313], [1.916, 7.106, 11.162], [4.958, 5.419, 6.146], [12.991, 13.098, 1.993], [9.567, 9.2, 12.12], [3.174, 8.938, 14.267], [6.24, 8.341, 2.127], [0.571, 13.295, 4.98], [9.056, 4.578, 8.122], [7.197, 8.628, 5.528], [4.523, 1.009, 3.584], [11.064, 5.839, 2.802], [10.728, 9.3, 3.17], [2.064, 1.867, 12.24], [14.04, 9.626, 5.268], [3.818, 10.891, 2.869], [4.154, 0.931, 9.224], [12.853, 0.644, 9.683], [1.097, 5.192, 12.234], [9.644, 9.149, 0.161], [5.272, 8.45, 11.123], [10.504, 7.501, 7.238], [5.617, 11.669, 13.54], [4.041, 14.184, 1.588], [6.764, 0.081, 6.951], [8.751, 13.445, 12.659], [13.195, 4.606, 7.352], [4.43, 12.09, 6.171], [8.447, 2.888, 12.649]], "Si": [[7.933, 2.234, 2.87], [3.466, 6.917, 0.981], [0.324, 1.257, 4.62], [9.011, 6.165, 9.816], [3.727, 7.52, 12.549], [6.553, 13.261, 12.165], [4.489, 11.653, 11.555], [3.941, 4.519, 8.78], [13.916, 9.954, 8.616], [12.758, 9.631, 11.571], [9.677, 14.096, 10.654], [8.632, 5.141, 12.41], [8.128, 0.972, 5.361], [11.768, 8.32, 0.426], [2.407, 3.766, 11.006], [8.783, 0.128, 8.012], [8.209, 3.611, 0.453], [3.7, 0.518, 11.403]]}}, "run_times": ["melt and quench on a learned NEP in LAMMPS, and an anneal on PET-MAD-S 1.6, 6 runs (100 atoms): 1,027 to 1,632 s each on 4 vCPUs (AMD EPYC).", "r²SCAN+rVV10 relaxation in VASP, 6 runs (100 atoms): 416 to 5,177 s each on 16 vCPUs (AMD EPYC).", "r²SCAN response to a field in VASP, 3 runs (100 atoms): 1,419 to 1,933 s each on 16 vCPUs (AMD EPYC).", "r²SCAN+rVV10 force constants in VASP, 3 runs (100 atoms): 726 to 886 s each on 16 vCPUs (AMD EPYC).", "r²SCAN+rVV10 elastic constants in VASP, 5 runs (100 atoms): 997 to 2,588 s each on 16 vCPUs (AMD EPYC).", "HSE06 levels in VASP, 3 runs (100 atoms): 143 to 538 s each on 16 vCPUs (AMD EPYC, Intel Xeon).", "r²SCAN optical spectrum in VASP, 3 runs (100 atoms): 448 to 1,352 s each on 16 vCPUs (AMD EPYC, Intel Xeon)."]}